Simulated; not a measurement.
{"title": "H₂O breaking the last Si–N back bond of (*N)SiF₃, on amorphous Si₃N₄ with 4.3 F and 4.3 NH per nm² (after 2 HF), at site 1", "sort": "cleavage of the last back bond", "process": "chemical etching, by neutral molecules or atoms in a vacuum, with no ions, light or solvent", "equation": "(*N)SiF₃ + H₂O(g) → *NH + SiF₃(OH)(g)", "notation": "A star marks an atom that is bound to the rest of the solid, a dot a dangling bond, and (g) one molecule or atom in the gas.", "surface": "amorphous Si₃N₄ with 4.3 F and 4.3 NH per nm². The surface had already been through (*N)₃SiF + HF(g) → (*N)₂SiF₂ + *NH. Then came (*N)₂SiF₂ + HF(g) → (*N)SiF₃ + *NH. Each earlier step gave the lowest such product that a search found, whatever its barrier. The values are those of this slab's site 1 alone, and a glass's other sites can differ widely, even with the same formula.", "molecules": ["H₂O, water"], "series": [{"series": "A molecule breaks one of a surface atom's bonds (the proton's relay: none; the surface: amorphous Si₃N₄ with 4.3 F and 4.3 NH per nm²; the site: 1; the bond: to *N (a back bond); the atom's end groups: F₃; the atom's bonds to the solid: 1; the earlier steps: 2 × HF)", "what_changes": "the etchant", "here": "H₂O"}, {"series": "A molecule breaks one of a surface atom's bonds (the etchant: H₂O; the proton's relay: none; the atom's end groups: F₃; the atom's bonds to the solid: 1; the earlier steps: 2 × HF; the kind of bond: one to the solid)", "what_changes": "the surface and its site", "here": "amorphous Si₃N₄ with 4.3 F and 4.3 NH per nm²; site 1; (*N)SiF₃; bond to *N (a back bond)"}, {"series": "A molecule breaks one of a surface atom's bonds (the etchant: H₂O; the proton's relay: none; the surface: amorphous Si₃N₄ with 4.3 F and 4.3 NH per nm²; the site: 1; the atom's end groups at first: F; the kind of bond: one to the solid; the earlier steps' gas: HF)", "what_changes": "the number of earlier steps on that atom", "here": "2, (*N)SiF₃, bond to *N (a back bond)"}], "method": {"slab": "The slab was cut from a glass that learned NEP potentials quenched from the melt, and that r²SCAN+rVV10 relaxed to zero stress. Its lower part is held, and the cut bonds there are capped with H. The learned PET-MAD-S 1.6 annealed both the glass and the slab's top, and r²SCAN+rVV10 then chose among several forms. For this record DFT relaxed all but the 39 held atoms of the slab's 99 (Si₃₁N₄₁H₂₀F₇), in a periodic cell of 10.73 by 10.87 Å at 87° (1.16 nm²) that is 25 Å high. The cell's sides and the held atoms' places were set beforehand, with our DFT code, another plane-wave PAW code.", "dft": "Plane-wave PAW DFT in VASP 6.6.1, with a cutoff of 500 eV, the Γ point alone, Gaussian smearing of 0.01 eV and a dipole correction. Each gas is one molecule in a box, at the same cutoff. The PAW datasets are VASP's F_GW_new, H_GW, N_GW_new, O_GW_new and Si, whose projectors are applied in real space on slabs. Structures were converged on r²SCAN+rVV10's own forces, to 0.03 eV/Å unless a doubt says otherwise, by our optimiser, in which a learned potential only chooses the next point. Each energy is then a single point from a fresh start, with its total moment held at a whole number. Where a closed shell on a slab had orbitals that polarise easily, or a narrow gap, a start with opposed moments was tried too, and a triplet if that won, if the gap was narrow or, in r²SCAN+rVV10, if one atom had filled and empty levels close together. A molecule with a small gap was tried at other total moments. Other methods began from r²SCAN+rVV10's moments, and on a slab kept an open shell's total. The lowest state is given, and that search can miss a lower one. The values in HSE06-D3(BJ), rev-vdW-DF2 and RPBE are such single points on r²SCAN+rVV10's structures, and not those methods' own minima or saddles. RPBE has no dispersion term, so can put a state that dispersion binds, as it does a large adsorbed molecule, far too high. Short launches in RPBE start each run, seed its spins, and print the charges of r²SCAN+rVV10's orbitals, which they then hold still. Their energies and forces, of which VASP can warn, aren't used. HSE06's exact exchange is on VASP's coarser grid (PRECFOCK = Fast), which by an estimate puts about 1% of such cases off by 0.02 to 0.05 eV, or over 10% of a small value.", "search": "Paths were searched with the potential PET-MAD (PET-MAD-S 1.6, learned from r²SCAN without spin), with D3(BJ) added. From 1 choice of reacting atoms it relaxed 100 poses with the bonds half made, tried to climb from 6 of them to saddles, and drove the bonds from 10 other starts, and found 14 paths, repeats included. 6 of the lowest paths were then tried in DFT. The record gives one that runs downhill from the gas if there is one, and otherwise the lowest, preferring those without side reactions. Each saddle has a negative curvature in DFT, and was followed down on both sides. A lower path, or another reaction altogether, may exist. Any barrier between the gas and the path's start wasn't searched for in DFT. Beside those counts, a second search from 26 new starts, with another learned potential, offered DFT two further paths. The lowest product was also sought by a second search, from new starts.", "zero_point_terms": "They are harmonic, from the vibrations of 10 atoms at and around the reacting bonds, with all the others held. DFT's are from central differences of 0.03 Å, which soften the turning of an X–H, so that a free H₂'s or HF's reads up to about 200i cm⁻¹. "}, "known_errors": ["Where 17 saddles from the same search were set against experiments, mostly for small molecules on silicon and metals, r²SCAN+rVV10's energy from the gas was off by 0.38 eV on average (70% of their mean size), and too low in 16. Against seven measured activation energies of eliminations from silanes, halodisilanes and germanes in the gas, r²SCAN+rVV10 with zero-point terms was off by 0.18 eV on average (8%), and missed our mark on the changes between like reactions (0.28 eV off, or about 100% of their mean size). On those molecules ωB97M-V (7%) and CCSD(T) (5%) met our marks. The highest step of one atom's removal didn't predict the measured activation energies of eight whole etches of Si and SiO₂, and missed our mark. Three of those, all by halogens or their atoms, had a stage for which no path to a stable product was found, and the other five were off by 0.8 eV on average (about 80%). These checks, and any counts of repeated searches, are from calculations in our DFT code, another code. The quickest 26 of 28 steps that were searched afresh in both codes had the same sort of outcome, though in one a search found only a part of the path. Their r²SCAN+rVV10 barriers and other energies differed by a mean 0.018 eV (under 2%), and by at most 0.05 eV but for two reaction energies (0.13 and 0.28 eV), whose searches probably found different products. The other 2 weren't compared.", "In a random 44 steps with a whole barrier, a harder search from another seed moved that by a mean 0.04 eV (3%), and lowered no highest saddle by over 0.05 eV, but in two it found only a barrier 0.3 or 0.5 eV (5 or 48%) higher. Of eight with a partial or stray path, it lowered one by 1.05 eV (75% of those barriers' mean). Of 11 with no barrier, it gave a saddle in one. ", "Energies are electronic ones, extrapolated to no smearing, with no zero-point, thermal or entropy terms and no spin–orbit coupling. They hold for this slab and coverage, and the slab's size wasn't varied for this case.", "A surface that earlier steps prepared may not be in its lowest form. "], "doubts": ["This is one patch of 1.2 nm² of one glass, whose sites differ from each other and from other patches'. Its top has tetrahedra that share an edge, which may be unusually reactive.", "Some of these results are doubtful; see the notes after them."], "reacting_bonds": {"mechanism_searched": "The reacting Si atom gains OH, and the N atom from which it parts gains H.", "site_and_mechanism": "directly", "bonds_to_form": ["Si71–O100", "N70–H101"], "bonds_to_break": ["O100–H101", "Si71–N70"]}, "outcome": "Two saddles were found on the path.", "values": [{"quantity": "barrier", "definition": "The energy of saddle 1 less that of the adsorbed complex. It's the path's largest rise from a minimum to a later saddle. The path itself starts 0.43 eV above the latter, and no barrier between those two was calculated.", "eV": {"r²SCAN+rVV10": 1.33, "HSE06-D3(BJ)": 1.4, "rev-vdW-DF2": 1.27, "RPBE": 1.29}, "agreement": "The slab's 3 methods with dispersion span 0.13 eV, or 10% of r²SCAN+rVV10's value.", "zero_point_term_to_add_eV": {"r²SCAN+rVV10": -0.09}}, {"quantity": "saddle's energy from the gas", "definition": "The energy of saddle 1 less that of the reactants apart. It's negative where the saddle lies below the gas's level.", "eV": {"r²SCAN+rVV10": 0.63, "HSE06-D3(BJ)": 0.74, "rev-vdW-DF2": 0.63, "RPBE": 1.08}, "agreement": "The slab's 3 methods with dispersion agree on the sign, and span 0.11 eV, or 17% of r²SCAN+rVV10's value. RPBE, without dispersion, has the same sign as r²SCAN+rVV10.", "zero_point_term_to_add_eV": {"r²SCAN+rVV10": 0.0}}, {"quantity": "reverse barrier", "definition": "The energy of saddle 1 less that of the path's end. It's the largest such rise on the way back from the path's end.", "eV": {"r²SCAN+rVV10": 1.15, "HSE06-D3(BJ)": 1.13, "rev-vdW-DF2": 1.07, "RPBE": 1.37}, "agreement": "The slab's 3 methods with dispersion span 0.08 eV, or 7% of r²SCAN+rVV10's value.", "zero_point_term_to_add_eV": {"r²SCAN+rVV10": -0.09}}, {"quantity": "adsorption energy", "definition": "The energy of the adsorbed complex less that of the reactants apart. It's negative where the gas binds, before it reacts. Only places near the reacting sites were searched.", "eV": {"r²SCAN+rVV10": -0.69, "HSE06-D3(BJ)": -0.65, "rev-vdW-DF2": -0.64, "RPBE": -0.22}, "agreement": "The slab's 3 methods with dispersion agree on the sign, and span 0.05 eV, or 7% of r²SCAN+rVV10's value. RPBE, without dispersion, has the same sign as r²SCAN+rVV10.", "zero_point_term_to_add_eV": {"r²SCAN+rVV10": 0.09}}, {"quantity": "reaction energy", "definition": "The energy of the products apart less that of the reactants apart. It's negative where the step releases energy. The surface after was relaxed from this path's end, and may not be in its lowest form.", "eV": {"r²SCAN+rVV10": 0.08, "HSE06-D3(BJ)": 0.21, "rev-vdW-DF2": 0.08, "RPBE": -0.31}, "agreement": "The slab's 3 methods with dispersion agree on the sign, and span 0.13 eV. RPBE, without dispersion, has the opposite sign to r²SCAN+rVV10.", "zero_point_term_to_add_eV": {"r²SCAN+rVV10": 0.03}}, {"quantity": "reaction energy to the lowest product found", "definition": "The same equation's energy, to the lowest product of a separate search over sites and conformers, which a learned potential proposed and DFT relaxed. No path to that product was calculated. This case's series take this value. Its route or site: directly. In it N70 is bonded to H101, Si69 and Si60; H101 is bonded to N70.", "eV": {"r²SCAN+rVV10": -0.07, "HSE06-D3(BJ)": 0.05, "rev-vdW-DF2": -0.06, "RPBE": -0.39}, "agreement": "The slab's 3 methods with dispersion disagree on the sign, and span 0.12 eV. RPBE, without dispersion, has the same sign as r²SCAN+rVV10."}, {"quantity": "reaction energy before anything leaves", "definition": "The energy of the path's end less that of the reactants apart.", "eV": {"r²SCAN+rVV10": -0.52, "HSE06-D3(BJ)": -0.39, "rev-vdW-DF2": -0.45, "RPBE": -0.29}, "agreement": "The slab's 3 methods with dispersion agree on the sign, and span 0.13 eV, or 25% of r²SCAN+rVV10's value. RPBE, without dispersion, has the same sign as r²SCAN+rVV10.", "zero_point_term_to_add_eV": {"r²SCAN+rVV10": 0.08}}, {"quantity": "desorption energy of what leaves", "definition": "The energy of the products apart less that of the path's end. It includes the surface's relaxation afterwards, and no barrier to it was searched for.", "eV": {"r²SCAN+rVV10": 0.6, "HSE06-D3(BJ)": 0.59, "rev-vdW-DF2": 0.52, "RPBE": -0.01}, "agreement": "The slab's 3 methods with dispersion agree on the sign, and span 0.08 eV, or 13% of r²SCAN+rVV10's value.", "zero_point_term_to_add_eV": {"r²SCAN+rVV10": -0.05}}], "rate_constants": {"about": "log₁₀ of rates in s⁻¹ over one saddle at one site, by harmonic transition-state theory. Each takes its method's energies, and r²SCAN+rVV10's quantum vibrations of the atoms that the zero-point terms cover, with those under 50 cm⁻¹ raised to that. The spread is that of the methods with dispersion. It isn't the whole error, since tunnelling, other paths, anharmonic motion and the other atoms' entropy are left out. None is given where a barrier is too low for the theory, or from a molecule that the method binds by under 3kT. They haven't been checked against measurements, and aren't rates of growth or etching.", "tables": [{"of": "From the gas over saddle 1. It's for a free site and an ideal gas at 1 Torr, and holds while adsorbed molecules mostly desorb again. None is given where they would mostly fill the site.", "rates": [{"celsius": 25, "log10_per_second": {"r²SCAN+rVV10": null, "HSE06-D3(BJ)": -10.3, "rev-vdW-DF2": -8.4, "RPBE": -15.9}}, {"celsius": 250, "log10_per_second": {"r²SCAN+rVV10": -4.1, "HSE06-D3(BJ)": -5.2, "rev-vdW-DF2": -4.1, "RPBE": -8.4}, "spread_in_decades": 1.1}, {"celsius": 600, "log10_per_second": {"r²SCAN+rVV10": -1.7, "HSE06-D3(BJ)": -2.3, "rev-vdW-DF2": -1.6, "RPBE": -4.2}, "spread_in_decades": 0.7}]}, {"of": "From the adsorbed complex over saddle 1. The molecule can desorb instead, so this doesn't rank gases by how readily they react.", "rates": [{"celsius": 25, "log10_per_second": {"r²SCAN+rVV10": -8.7, "HSE06-D3(BJ)": -9.8, "rev-vdW-DF2": -7.7, "RPBE": -8.1}, "spread_in_decades": 2.1}, {"celsius": 250, "log10_per_second": {"r²SCAN+rVV10": 0.2, "HSE06-D3(BJ)": -0.4, "rev-vdW-DF2": 0.8, "RPBE": null}, "spread_in_decades": 1.2}, {"celsius": 600, "log10_per_second": {"r²SCAN+rVV10": 4.9, "HSE06-D3(BJ)": 4.5, "rev-vdW-DF2": 5.3, "RPBE": null}, "spread_in_decades": 0.8}]}, {"of": "Backwards from the path's end over saddle 1. The molecule can desorb instead, so this doesn't rank gases by how readily they react.", "rates": [{"celsius": 25, "log10_per_second": {"r²SCAN+rVV10": -6.2, "HSE06-D3(BJ)": -5.8, "rev-vdW-DF2": -4.8, "RPBE": null}, "spread_in_decades": 1.4}, {"celsius": 250, "log10_per_second": {"r²SCAN+rVV10": 1.5, "HSE06-D3(BJ)": 1.7, "rev-vdW-DF2": 2.3, "RPBE": null}, "spread_in_decades": 0.8}, {"celsius": 600, "log10_per_second": {"r²SCAN+rVV10": 5.6, "HSE06-D3(BJ)": 5.8, "rev-vdW-DF2": 6.1, "RPBE": null}, "spread_in_decades": 0.5}]}]}, "notes": ["The search met a form of the surface 0.04 eV below the one that it began from, and energies count from the lower. A state that doesn't share that form may be too high by about as much."], "states": {"about": "All of these are r²SCAN+rVV10's, unless a key names another method. An atom's number is its place in the cell, and a bonded neighbour is any atom within about 1.3 times the sum of the covalent radii, which at a saddle can be a mere contact. Energies count from the surface before the step, with any arriving gas far away. An imaginary wavenumber is from DFT's curvature along a direction that the optimiser's model gave, so its size is roughly a lower limit. Stiff vibrations are the harmonic ones above 1300 cm⁻¹, of the atoms around the reacting bonds alone. A slab's gap and edges are those of the whole thin slab at its k-points, surface states and underside included, so they aren't the material's own. Where a molecule has no bound empty level, its LUMO is a state of its box. The dipole is the whole cell's, and is positive where its positive end is on top. Bader's charges are from VASP's smooth valence density, in basins that critic2 found, and in tests lay up to 0.23 e from those of our DFT code (about 6% of Si's, and 10% of H's). ", "in_order": [{"state": "the surface before the step", "is": "a minimum", "lengths_Å": {"Si71–N70": 1.68}, "bonded_neighbours_Å": {"N70": "Si71 1.68, Si69 1.72, Si60 1.77", "Si71": "F98 1.57, F95 1.57, F96 1.58, N70 1.68"}, "bader_charges_e": {"N70": -2.32, "Si71": 3.25}, "gap_eV": {"r²SCAN+rVV10": 4.22, "HSE06-D3(BJ)": 5.09}, "band_edges_from_the_vacuum_eV": {"r²SCAN+rVV10": {"highest_filled": -6.39, "lowest_empty": -2.17}, "HSE06-D3(BJ)": {"highest_filled": -7.08, "lowest_empty": -1.99}}, "dipole_e_Å": -0.7}, {"state": "the arriving gas", "is": "a molecule of H₂O", "lengths_Å": {"O100–H101": 0.96}, "stiff_vibrations_per_cm": [1629, 3778, 3882], "bonded_neighbours_Å": {"O100": "H101 0.96, H102 0.96", "H101": "O100 0.96"}, "bader_charges_e": {"O100": -1.25, "H101": 0.62}, "homo_lumo_gap_eV": {"r²SCAN+rVV10": 7.19, "HSE06-D3(BJ)": 7.95}}, {"state": "the adsorbed complex", "is": "a minimum off the path, the lowest that was found with the gas whole, which may lie at another site", "energy_eV": -0.69, "lengths_Å": {"O100–H101": 0.96, "H102–N72": 1.92, "O100–H97": 1.94}, "stiff_vibrations_per_cm": [1638, 3369, 3809], "bonded_neighbours_Å": {"N72": "H90 1.01, Si69 1.75, Si59 1.77", "H97": "N58 1.03", "O100": "H101 0.96, H102 0.98", "H101": "O100 0.96", "H102": "O100 0.98"}, "bader_charges_e": {"N72": -1.95, "H97": 0.51, "O100": -1.32, "H101": 0.66, "H102": 0.66, "sum over the atoms from the gas": -0.01}, "gap_eV": {"r²SCAN+rVV10": 4.23, "HSE06-D3(BJ)": 5.07}, "dipole_e_Å": -0.58}, {"state": "the path's start", "is": "a minimum", "energy_eV": -0.26, "lengths_Å": {"Si71–O100": 2.63, "N70–H101": 2.85, "O100–H101": 0.97, "Si71–N70": 1.68}}, {"state": "saddle 1", "is": "a saddle", "energy_eV": 0.63, "lengths_Å": {"Si71–O100": 1.9, "N70–H101": 1.29, "O100–H101": 1.23, "Si71–N70": 1.82}, "angles_deg": {"H101–O100–Si71": 75, "N70–Si71–O100": 76, "O100–H101–N70": 131, "Si71–N70–H101": 77}, "imaginary_wavenumber_per_cm": 1130, "stiff_vibrations_per_cm": [1416, 1787, 3784], "bonded_neighbours_Å": {"N70": "H101 1.29, Si69 1.74, Si60 1.80, Si71 1.82", "Si71": "F96 1.59, F95 1.59, F98 1.63, N70 1.82, O100 1.90", "O100": "H102 0.96, H101 1.23, Si71 1.90", "H101": "O100 1.23, N70 1.29"}, "bader_charges_e": {"N70": -2.2, "Si71": 3.25, "O100": -1.35, "H101": 0.57}, "gap_eV": {"r²SCAN+rVV10": 4.24, "HSE06-D3(BJ)": 5.11}, "dipole_e_Å": -0.74}, {"state": "intermediate 1", "is": "a minimum", "energy_eV": -0.5, "lengths_Å": {"Si71–O100": 1.66, "N70–H101": 1.03, "O100–H101": 2.13, "Si71–N70": 2.04}}, {"state": "saddle 2", "is": "a saddle", "energy_eV": -0.39, "lengths_Å": {"Si71–O100": 1.63, "N70–H101": 1.02, "O100–H101": 2.24, "Si71–N70": 2.63}, "angles_deg": {"H101–O100–Si71": 91, "N70–Si71–O100": 74, "O100–H101–N70": 105, "Si71–N70–H101": 88}, "stiff_vibrations_per_cm": [3431, 3792], "bonded_neighbours_Å": {"N70": "H101 1.02, Si69 1.74, Si60 1.77", "Si71": "F98 1.57, F96 1.58, F95 1.59, O100 1.63", "O100": "H102 0.96, Si71 1.63", "H101": "N70 1.02"}, "bader_charges_e": {"N70": -1.97, "Si71": 3.27, "O100": -1.43, "H101": 0.46}, "gap_eV": {"r²SCAN+rVV10": 4.19, "HSE06-D3(BJ)": 5.07}, "dipole_e_Å": -0.45}, {"state": "the path's end", "is": "a minimum", "energy_eV": -0.52, "lengths_Å": {"Si71–O100": 1.6, "N70–H101": 1.01, "O100–H101": 2.7, "Si71–N70": 3.38}, "stiff_vibrations_per_cm": [3543, 3646], "bonded_neighbours_Å": {"N70": "H101 1.01, Si69 1.71, Si60 1.75", "Si71": "F98 1.56, F95 1.57, F96 1.58, O100 1.60", "O100": "H102 0.97, Si71 1.60", "H101": "N70 1.01"}, "bader_charges_e": {"N70": -1.99, "Si71": 3.28, "O100": -1.46, "H101": 0.46}, "gap_eV": {"r²SCAN+rVV10": 4.13, "HSE06-D3(BJ)": 5.03}, "dipole_e_Å": -0.53}, {"state": "the surface after the step", "is": "a minimum", "lengths_Å": {"N70–H101": 1.01}, "stiff_vibrations_per_cm": [3560], "bonded_neighbours_Å": {"N70": "H101 1.01, Si69 1.71, Si60 1.75", "H101": "N70 1.01"}, "bader_charges_e": {"N70": -1.99, "H101": 0.46}, "gap_eV": {"r²SCAN+rVV10": 4.15, "HSE06-D3(BJ)": 5.03}, "band_edges_from_the_vacuum_eV": {"r²SCAN+rVV10": {"highest_filled": -5.73, "lowest_empty": -1.58}, "HSE06-D3(BJ)": {"highest_filled": -6.41, "lowest_empty": -1.38}}, "dipole_e_Å": -0.29}, {"state": "the leaving gas", "is": "a molecule of SiHOF₃", "lengths_Å": {"Si71–O100": 1.6}, "stiff_vibrations_per_cm": [3871], "bonded_neighbours_Å": {"Si71": "F95 1.56, F98 1.57, F96 1.57, O100 1.60", "O100": "H102 0.96, Si71 1.60"}, "bader_charges_e": {"Si71": 3.28, "O100": -1.44}, "homo_lumo_gap_eV": {"r²SCAN+rVV10": 8.53, "HSE06-D3(BJ)": 9.32}}]}, "structures": {"about": "Positions in Å of the reacting groups and the atoms that hold them, with the vacuum along +z. The minima and saddles are r²SCAN+rVV10's. The slab is periodic in its plane, so two bonded atoms may be printed a cell apart.", "the path's start": "Si60 4.50 10.62 12.22; Si69 2.20 9.33 12.94; N70 3.33 10.47 13.53; Si71 3.72 10.97 15.09; F95 2.83 10.39 16.25; F96 3.99 12.52 15.23; F98 5.17 10.37 15.39; O100 1.40 12.19 14.85; H101 1.11 12.21 13.92; H102 0.74 11.67 15.31", "saddle 1": "Si60 4.50 10.62 12.23; Si69 2.20 9.27 12.91; N70 3.28 10.49 13.55; Si71 3.75 10.55 15.31; F95 2.80 10.09 16.51; F96 4.97 11.52 15.59; F98 4.61 9.17 15.28; O100 2.60 12.06 15.08; H101 2.59 11.49 14.00; H102 1.80 12.02 15.61", "saddle 2": "Si60 4.48 10.63 12.25; Si69 2.20 9.28 12.95; N70 3.29 10.50 13.55; Si71 4.27 11.01 15.93; F95 4.84 11.38 17.37; F96 5.58 10.62 15.13; F98 3.37 9.76 16.21; O100 3.53 12.38 15.45; H101 2.72 11.34 13.64; H102 3.59 13.08 16.11", "the path's end": "Si60 4.47 10.62 12.27; Si69 2.20 9.29 12.97; N70 3.33 10.42 13.57; Si71 5.18 11.54 16.17; F95 6.09 11.95 17.38; F96 6.04 10.55 15.30; F98 3.92 10.79 16.73; O100 4.68 12.80 15.32; H101 2.91 11.22 14.04; H102 5.36 13.26 14.80"}, "notes_on_the_results": {"doubts": ["The path's start lies 0.43 eV above the adsorbed complex. No path up to it was converged, so a higher saddle may lie there."]}, "run_times": ["search for the lowest product with the learned potential PET-MAD and D3(BJ), 3 runs (97 to 102 atoms): 262 to 396 s each on 16 vCPUs (AMD EPYC, Intel Xeon).", "r²SCAN+rVV10 relaxation in VASP, with the learned potential PET-MAD choosing the steps, 2 runs (95 to 97 atoms): 328 to 342 s each on 16 vCPUs (AMD EPYC).", "r²SCAN+rVV10 single point in VASP, after a rough start in RPBE, 19 runs (95 to 102 atoms): 145 to 576 s each on 32 vCPUs (AMD EPYC, Intel Xeon).", "r²SCAN+rVV10 relaxation of a molecule in VASP, with the learned potential PET-MAD choosing the steps, 4 runs (2 to 6 atoms): 79 to 138 s each on 8 vCPUs (AMD EPYC).", "r²SCAN+rVV10 single point of a molecule in VASP, after a rough start in RPBE, 4 runs (2 to 6 atoms): 91 to 128 s each on 8 vCPUs (AMD EPYC).", "r²SCAN+rVV10 relaxation in VASP, with the learned potential PET-MAD choosing the steps, 12 runs (96 to 102 atoms): 200 to 695 s each on 32 vCPUs (AMD EPYC, Intel Xeon).", "relaxations with the learned potential PET-MAD and D3(BJ) (99 atoms): 523 s on 8 vCPUs (AMD EPYC).", "search for the step's paths with the learned potential PET-MAD and D3(BJ) (102 atoms): 3,891 s on 16 vCPUs (AMD EPYC).", "starts for a second search with the learned potential PET-MAD and D3(BJ) (102 atoms): 808 s on 8 vCPUs (AMD EPYC).", "searches for saddles and their ends with a learned potential, and not DFT (102 atoms): 76 s on one shared H100.", "single points on a second search's paths with the learned potential PET-MAD and D3(BJ) (102 atoms): 241 s on 4 vCPUs (AMD EPYC).", "r²SCAN+rVV10 search for saddles and their ends in VASP, with the learned potential PET-MAD choosing the steps (102 atoms): 9,658 s on 32 vCPUs (AMD EPYC).", "first guesses at the step's saddles with the learned potential PET-MAD and D3(BJ) (102 atoms): 404 s on 16 vCPUs (Intel Xeon).", "relaxations with a learned potential, and not DFT (96 atoms): 14 s on one shared H100.", "checks of the proposed structures with the learned potential PET-MAD and D3(BJ) (102 atoms): 70 s on 8 vCPUs (AMD EPYC).", "rev-vdW-DF2 single point in VASP, after a rough start in RPBE, 7 runs (96 to 102 atoms): 125 to 208 s each on 16 vCPUs (AMD EPYC, Intel Xeon).", "RPBE single point in VASP, after a rough start in RPBE, 7 runs (96 to 102 atoms): 98 to 175 s each on 16 vCPUs (AMD EPYC, Intel Xeon).", "HSE06-D3(BJ) single point in VASP, after a rough start in RPBE, 7 runs (96 to 102 atoms): 151 to 304 s each on 32 vCPUs (AMD EPYC, Intel Xeon).", "rev-vdW-DF2 single point of a molecule in VASP, after a rough start in RPBE, 2 runs (3 to 6 atoms): 34 to 38 s each on 8 vCPUs (AMD EPYC, Intel Xeon).", "RPBE single point of a molecule in VASP, after a rough start in RPBE, 2 runs (3 to 6 atoms): 19 to 20 s each on 8 vCPUs (AMD EPYC, Intel Xeon).", "HSE06-D3(BJ) single point of a molecule in VASP, after a rough start in RPBE, 2 runs (3 to 6 atoms): 25 to 29 s each on 8 vCPUs (AMD EPYC, Intel Xeon).", "r²SCAN+rVV10 force constants by finite differences in VASP, 6 runs (96 to 102 atoms): 940 to 3,719 s each on 32 vCPUs (AMD EPYC, Intel Xeon).", "r²SCAN+rVV10 force constants by finite differences in VASP, 2 runs (3 to 6 atoms): 425 to 796 s each on 8 vCPUs (AMD EPYC, Intel Xeon)."]}